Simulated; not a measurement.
{"formula": "Nb1.25Mo0.75O5", "space_group": "C2/c", "property": "random alloy", "of": {"alloy": "(Nb1-xMox)2O5", "x": 0.375}, "method": {"name": "r²SCAN on a special quasirandom cell of 56 atoms, at 0 K and without the entropy of mixing; the gap is HSE06's without spin–orbit coupling, from that cell's highest filled level to its lowest empty one", "program": "The DFT code, and icet 4.0 for the arrangement", "known_error": "In our one test on a magnet of a 4d or 5d metal HSE06's gap was about 2 eV wider than the measured one, and in 44 magnetic insulators of 3d metals it missed by 0.7 eV on average."}, "notes": ["The gap is that of one small arrangement, whose outermost levels may lie on a few atoms, so it can differ in a larger cell.", "Without a U, r²SCAN's gap in a compound with moments on an open d shell can be several times too narrow, or missing.", "HSE06 can hold up the moments of an open d shell, and open a false gap in a compound that is really a metal, or make a real gap far too wide.", "The distances are means over each shared site's 6 nearest atoms.", "The formation energy is relative to bcc Mo, bcc Nb and O₂ molecules."], "caution": "Some of these results are doubtful; see the notes after them.", "structure": {"cell": {"a": 12.788, "b": 4.88, "c": 5.502, "beta": 103.99}, "sites": [[{"Nb": 0.625, "Mo": 0.375}, "8f", 0.1407, 0.2433, 0.2601], ["O", "4e", 0, 0.1086, 0.25], ["O", "8f", 0.1108, 0.445, 0.9776], ["O", "8f", 0.2042, 0.0734, 0.6284]], "relaxed_in": "r²SCAN", "starting_structure": "one between the relaxed Nb2O5 and Mo2O5, both begun in the structure of Nb2O5, which is a measured one from the Crystallography Open Database"}, "values": {"band_gap_eV": 0.92, "mixing_energy_meV_per_atom": 19.9, "interaction_parameter_eV_per_shared_site": 0.296, "formation_energy_eV_per_atom": -2.563, "net_spin_moment_μB_per_atom": 0.11, "mean_sizes_of_spin_moments_in_atomic_spheres_μB": {"Mo": 0.45}, "density_g_per_cm3": 5.35, "volume_Å3_per_atom": 11.9, "volume_above_vegards_law_percent": 0.2, "mean_nearest_neighbour_distances_Å": {"Nb–O": 2.01, "Mo–O": 1.98}}, "ground_state": {"method": "r²SCAN", "program": "dft", "energy_above_hull_meV_per_atom": 40}, "notes_on_the_results": {"notes": ["Among measured and predicted phases the hull is of Nb12MoO33 (P1), Mo4O11 (P2_1/c) and MoO2 (P2_1/c), and lies 20 meV per atom below the end members in this structure, from which the mixing energy is taken.", "Neither end member was found to have moments, and the cell was started with parallel spins on Mo. Another cell, which was started without spin, gave a mixing energy of 26.8 meV per atom, at x = 0.375. No other start was tried, so a lower state may exist.", "The structure is the supercell's average, in Nb2O5's symmetry, and the atoms lie up to 0.11 Å from its sites. A learned potential took the relaxation's first steps, and DFT finished it."]}, "run_times": {"this_property": ["r²SCAN single point, 2 runs (14 atoms): 7 s (60 k-points, spin-polarised) and 11 s (240 k-points) on 4 vCPUs (AMD EPYC).", "r²SCAN relaxation (14 atoms, 60 k-points, 6 steps): 4 s on 16 vCPUs (AMD EPYC).", "r²SCAN single point with band energies (14 atoms, 60 k-points, bands at 135 k-points): 5 s on 16 vCPUs (AMD EPYC).", "r²SCAN single point with band energies, 2 runs (14 atoms, 60 k-points): 5 s (bands at 27 k-points) and 6 s (bands at 42 k-points) on 4 vCPUs (AMD EPYC).", "The learned potential PET-MAD, first guess at the structure, which DFT may not use (14 atoms): 17 s on 4 vCPUs (AMD EPYC).", "r²SCAN single point, 8 runs (14 atoms): from 7 s (120 k-points, light settings) to 36 s (120 k-points, spin-polarised, light settings) on 4 vCPUs (AMD EPYC), summing to 2.5 min.", "r²SCAN single point, 8 runs: from 5 s (28 atoms, 60 k-points, spin-polarised, light settings) to 5.2 min (56 atoms, 150 k-points, spin-polarised) on 16 vCPUs (AMD EPYC), summing to 9.1 min.", "r²SCAN relaxation, 4 runs: from 10 s (14 atoms, 100 k-points, 7 steps) to 5.0 min (56 atoms, 64 k-points, spin-polarised, 5 steps) on 16 vCPUs (AMD EPYC), summing to 7.0 min.", "r²SCAN single point with band energies, 4 runs: from 12 s (14 atoms, 288 k-points, bands at 419 k-points) to 6.9 min (56 atoms, 150 k-points, bands at 145 k-points, spin-polarised) on 16 vCPUs (AMD EPYC), summing to 19 min.", "The learned potential PET-OMat, relaxations of the shaken end members, with the choice of their supercell (56 atoms): 34 s on 4 vCPUs (AMD EPYC).", "icet and the learned potential PET-OMat, search for a special quasirandom structure, and its relaxation to start DFT from (56 atoms): 1.9 min on 4 vCPUs (AMD EPYC).", "r²SCAN relaxation, unconverged, 3 runs (56 atoms, 64 k-points, 6 steps): from 3.5 min to 6.5 min (spin-polarised) on 16 vCPUs (AMD EPYC), summing to 16 min.", "HSE06 single point with band energies, 4 runs (56 atoms, 12 k-points, spin-polarised): from 3.0 min to 5.2 min (both of those: bands at 5 k-points) on 32 vCPUs (AMD EPYC), summing to 17 min.", "PBEsol+U single point, 2 runs (56 atoms, 8 k-points, spin-polarised): 19 to 23 s each on 16 vCPUs (AMD EPYC).", "PBEsol+U search for the lowest filling of the orbitals (56 atoms, 8 k-points, spin-polarised, light settings): 7.1 min on 16 vCPUs (AMD EPYC).", "Together these used 25 vCPU-hours.", "Its runs, timed or not, include those on its pure end members."]}}